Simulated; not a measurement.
{"material": "amorphous Zr₆₆.₇Co₃₃.₃", "nominal_atomic_percent": {"Co": 33.3, "Zr": 66.7}, "how_its_cells_were_made": "The learned potential PET-OMat-S 1.0 cooled 6 melts of about 102 atoms (starting temperature 1800 to 1900 K) at 14 to 15 K/ps, with its pressure corrected to DFT's, to 45% of their starting temperature, and then to 300 K in a few ps. VASP, in r²SCAN at one k-point, with collinear spin from a ferromagnetic start, then relaxed each glass's atoms and volume at 0 K. So fast a quench leaves more disorder than a real glass has, and the composition may really crystallise or unmix.", "cell": "Number 5 of 6. One cell's values scatter about the glass's.", "atoms_in_the_cell": {"Co": 34, "Zr": 68}, "structure": {"method": "A learned potential's quench, relaxed in r²SCAN by VASP.", "cubic_cell_side_angstrom": 12.404, "positions_angstrom": {"Co": [[10.09, 4.72, 0.31], [4.71, 2.72, 10.67], [0.11, 3.69, 3.74], [7.07, 0.18, 3.85], [0.23, 3.87, 0.99], [12.35, 11.21, 3.22], [11.17, 7.38, 10.17], [3.86, 2.67, 2.72], [4.74, 11.13, 8.02], [4.09, 8.16, 10.98], [1.09, 1.79, 12.19], [4.62, 7.44, 6.5], [7.03, 2.47, 7.28], [10.1, 4.34, 4.63], [2.17, 12.21, 11.87], [11.5, 2.45, 8.58], [5.69, 11.81, 1.81], [9.44, 8.93, 6.83], [5.31, 6.2, 8.52], [7.44, 4.27, 4.49], [9.03, 2.57, 9.58], [3.71, 6.58, 2.04], [0.35, 10.48, 5.66], [2.43, 10.66, 4.25], [8.72, 7.77, 2.79], [7.72, 5.5, 11.85], [11.42, 0.96, 3.31], [8.22, 6.39, 7.99], [12.3, 7.9, 1.2], [12.15, 0.19, 7.21], [7.52, 9.6, 11.63], [9.46, 10.59, 0.1], [8.68, 10.89, 7.84], [6.11, 10.46, 4.06]], "Zr": [[1.37, 1.99, 2.27], [5.72, 2.5, 5.23], [9.22, 7.49, 0.19], [10.58, 11.79, 5.23], [6.75, 1.28, 9.36], [3.71, 0.33, 9.82], [4.22, 9.23, 2.59], [4.51, 3.29, 8.25], [4.35, 9.86, 5.68], [10.58, 9.65, 2.13], [8.69, 1.97, 4.76], [6.66, 7.44, 10.34], [3.99, 8.65, 8.57], [2.05, 11.01, 1.56], [4.04, 1.19, 0.4], [5.77, 7.19, 0.77], [11.33, 2.77, 11.21], [3.82, 5.74, 10.46], [11.59, 2.52, 5.75], [9.69, 5.35, 10.18], [10.51, 3.01, 2.22], [11.76, 0.08, 0.62], [1.53, 8.27, 6.47], [8.06, 5.18, 2.18], [2.13, 10.22, 10.53], [6.32, 7.57, 3.92], [1.61, 2.04, 7.62], [6.97, 12.39, 12.23], [2.81, 5.7, 7.48], [1.95, 11.1, 7.6], [9.06, 0.07, 2.18], [0.09, 5.63, 5.43], [0.12, 4.65, 8.58], [9.28, 4.07, 7.27], [2.34, 7.89, 0.33], [3.43, 6.76, 4.63], [6.92, 4.43, 9.48], [9.22, 8.95, 9.71], [11.13, 8.63, 4.99], [2.56, 3.41, 4.95], [2.12, 3.11, 10.45], [1.48, 5.5, 2.66], [7.29, 9.77, 1.72], [2.93, 4.19, 0.69], [8.34, 9.89, 4.61], [1.13, 8.61, 3.29], [11.46, 10.19, 8.06], [0.28, 0.31, 9.85], [1.26, 0.44, 4.9], [6.93, 8.48, 7.15], [5.77, 4.13, 0.1], [9.6, 12.12, 10.66], [11.7, 9.5, 11.57], [8.94, 6.53, 5.14], [1.18, 7.6, 9.51], [10.98, 6.22, 2.57], [6.68, 10.64, 9.52], [12.29, 5.86, 11.99], [6.26, 5.36, 6.38], [8.44, 2.76, 12.05], [10.83, 6.99, 7.68], [4.06, 0.64, 6.68], [6.63, 2.08, 2.3], [9.64, 0.85, 7.81], [6.9, 12.04, 6.46], [4.26, 0.14, 3.57], [5.14, 4.76, 3.15], [4.79, 10.27, 12.14]]}}, "density": {"method": "The volume that VASP's r²SCAN gave after the learned potential's quench.", "known_error": "Against 31 measured amorphous metals it was 3% high on average, and its root-mean-square error in a change was 9%.", "g_per_cm3": 7.14}}